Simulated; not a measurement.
{"formula": "CaHAsO4·H2O", "space_group": "Pbcn", "property": "relaxed structure and formation energy", "method": {"name": "r²SCAN+rVV10", "program": "dft", "known_error": "On layered crystals in our tests, it missed measured formation enthalpies by 0.08 eV per atom and volumes by 1.9% on average. Its competing phases and elements may have used any of our builds. Put on one zero, their energies agreed within 0.13 meV per atom in nine of ten, but about one magnetic run in fifty ended in another state."}, "notes": ["A learned potential took the relaxation's first steps, and DFT finished it. No distortion of lower symmetry was looked for, except any that an order of spins or orbitals brings, so the crystal may be unstable against one.", "The hull is built from a list of measured and predicted phases of these elements, in the same method. Most of those were relaxed by a learned potential and then loosely by DFT, which in a few left the potential's cell as it was.", "The formation energy leaves out zero-point energy, which matters with so much hydrogen.", "A label such as H1 counts that element's sites, in the structure's order.", "Our list of phases has no other structure of this formula, so none was compared.", "The gap in r²SCAN+rVV10 is typically 20 to 30% too narrow, by our tests."], "values": {"formation_energy_eV_per_atom": -1.76, "energy_above_hull_meV_per_atom": 5, "cohesive_energy_eV_per_atom": 4.41, "band_gap_eV": 4.97, "gap_is_direct": true, "least_direct_gap_eV": 4.97, "density_g_per_cm3": 3.08, "volume_Å3_per_atom": 10.69, "magnetic_order": "none", "dimensions_of_bonding": 2, "is_polar": false, "nearest_neighbours_Å": {"H–O": 0.97, "As–O": 1.66, "Ca–O": 2.34}, "neighbours": {"Ca": "7 O at 2.34 to 2.65 Å", "H1 and H2": "1 O at 0.97 Å, facing 1 O at 1.82 to 1.83 Å (O–H···O 150 to 152°)", "H3": "1 O at 1.00 Å, facing 1 O at 1.64 Å (O–H···O 166°)", "As": "4 O at 1.66 to 1.74 Å [AsO₄ tetrahedron, angles 104 to 115°]", "O1": "1 As at 1.68 Å and 2 Ca at 2.34 and 2.44 Å", "O2": "1 H at 1.64 Å (bonded to another atom), 1 As at 1.66 Å and 1 Ca at 2.34 Å", "O3": "2 H at 0.97 Å (111° apart) and 1 Ca at 2.34 Å", "O4": "1 As at 1.69 Å and 3 Ca (1 at 2.39, 1 at 2.45 and 1 at 2.65 Å)", "O5": "1 H at 1.00 Å and 1 As at 1.74 Å"}, "shortest_distances_of_other_pairs_Å": {"Ca–Ca": 3.67}, "lowest_mixture_of_other_formulas": [{"formula": "H2O", "space_group": "R-3", "share_of_atoms": 0.429, "formation_energy_eV_per_atom": -1.067, "structure_is_from": "the Materials Project"}, {"formula": "Ca5(AsO4)3(OH)", "space_group": "P6_3", "share_of_atoms": 0.314, "formation_energy_eV_per_atom": -2.525, "structure_is_from": "the Materials Project"}, {"formula": "CaAs2O6", "space_group": "P-31m", "share_of_atoms": 0.257, "formation_energy_eV_per_atom": -1.999, "structure_is_from": "the Materials Project"}], "energy_above_that_mixture_meV_per_atom": 5}, "measured": ["Measured at an unlisted temperature: a = 6.904 Å, b = 7.935 Å and c = 16.161 Å (Ferraris et al., Acta Crystallographica B, 1972; COD 9007545). The relaxed volume is 3.4% smaller. In the measured cell, the relaxed fractional coordinates put every atom within 0.11 Å of its measured place.", "Measured: density 2.95 g/cm³ (haidingerite).", "Measured: density 2.971 g/cm³ (haidingerite, X-ray density).", "Measured: density 2.967 g/cm³ (haidingerite, 298 K).", "Measured: formation enthalpy -410 kcal/mol for CaHAsO4(H2O) (298 K).", "Measured: formation enthalpy -1.78 eV/atom (298 K).", "Measured: volume 11.07 Å³/atom (diffraction)."], "structure": {"cell": {"a": 6.877, "b": 7.885, "c": 15.766}, "sites": [["Ca", "8d", 0.1238, 0.1844, 0.0459], ["H", "8d", 0.0841, 0.1254, 0.6498], ["H", "8d", 0.172, 0.0126, 0.2137], ["H", "8d", 0.1857, 0.236, 0.3118], ["As", "8d", 0.1258, 0.4393, 0.8875], ["O", "8d", 0.0438, 0.303, 0.577], ["O", "8d", 0.0448, 0.3677, 0.364], ["O", "8d", 0.1074, 0.0051, 0.6595], ["O", "8d", 0.2037, 0.0626, 0.465], ["O", "8d", 0.2181, 0.3533, 0.7943]], "relaxed_in": "r²SCAN+rVV10", "before_relaxation": {"source": "a measured one from the Crystallography Open Database", "space_group": "Pbcn", "cell": {"a": 6.904, "b": 7.935, "c": 16.161}, "sites": [["Ca", "8d", 0.125, 0.1829, 0.0471], ["H", "8d", 0.0806, 0.1199, 0.6522], ["H", "8d", 0.1844, 0.0111, 0.2113], ["H", "8d", 0.1879, 0.2342, 0.3166], ["As", "8d", 0.1277, 0.441, 0.891], ["O", "8d", 0.0372, 0.3072, 0.5736], ["O", "8d", 0.0483, 0.3676, 0.368], ["O", "8d", 0.1223, 0.0076, 0.6595], ["O", "8d", 0.1971, 0.0594, 0.4641], ["O", "8d", 0.219, 0.3562, 0.8004]]}}, "notes_on_the_results": {"notes": ["Through its 7 O, Ca shares edges with 3 Ca and 1 As, and corners with 2 Ca and 4 As. Through its 4 O, As shares an edge with 1 Ca, and corners with 4 Ca.", "The strongest bonds, judged by their lengths, form layers, and the shortest contact between those is H–O at 1.82 Å. Between atoms other than H it is O–O at 2.72 Å.", "The formation energy is relative to fcc Ca, H₂ molecules, grey As and O₂ molecules.", "The relaxed crystal is itself among the listed phases, one from the Materials Project, and the Materials Project or the COD lists a sample in its space group.", "No moments survive from a start with parallel spins.", "The band gap is direct, at Γ. The valence bands are as high at a point near k = (0, 0.17, 0), to within 0.01 eV. Here k is in the reciprocal axes of the conventional cell."]}, "run_times": {"relaxation_and_ground_state": ["The learned potential PET-MAD, first guess at the structure, which DFT may not use (80 atoms): 14 s on 4 vCPUs (Intel Xeon).", "r²SCAN+rVV10 single point (80 atoms, 12 k-points, spin-polarised): 21 s on 16 vCPUs (AMD EPYC).", "r²SCAN+rVV10 relaxation, 2 runs (80 atoms): 27 s (48 k-points, 2 steps) and 40 s (12 k-points, 11 steps) on 16 vCPUs (AMD EPYC).", "r²SCAN+rVV10 single point with band energies, 2 runs (80 atoms, 12 k-points): 20 s (bands at 11 k-points) and 28 s (bands at 22 k-points) on 16 vCPUs (AMD EPYC).", "Together these used 37 vCPU-minutes."]}}